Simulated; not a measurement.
{"formula": "Cs2LaInBr6", "space_group": "P2_1/c", "property": "electric field gradients and quadrupole couplings", "method": {"name": "r²SCAN+rVV10", "program": "dft", "known_error": "In our tests on 74 crystals, 83 quadrupole couplings of various elements lay typically 10% from the measured ones, and within 25% four times in five, though small ones can be far off."}, "notes": ["The gradients are for atoms at rest. Vzz is the tensor's principal value of largest size. A coupling is the size of eQVzz/h, for the isotope's tabulated quadrupole moment Q (Stone, IAEA, INDC(NDS)-0833, 2021). A site's number counts its element's sites in the structure's order.", "Spin–orbit coupling is left out, which can move the gradients at and beside In. In our tests it moved some heavy elements' by next to nothing, and Bi's in Bi₂Se₃ by over half.", "The remaining notes are on the crystal's structure and ground state.", "The gap of a halide in r²SCAN+rVV10 is typically 25 to 35% too narrow, by our tests."], "caution": "Some of these results are doubtful; see the notes after them.", "structure": {"cell": {"a": 7.75, "b": 8.824, "c": 13.986, "beta": 121.93}, "sites": [["Cs", "4e", 0.2878, 0.0871, 0.746], ["La", "2a", 0, 0, 0], ["In", "2d", 0.5, 0, 0.5], ["Br", "4e", 0.1516, 0.0196, 0.2409], ["Br", "4e", 0.2092, 0.7072, 0.0434], ["Br", "4e", 0.3584, 0.1714, 0.0407]], "relaxed_in": "r²SCAN+rVV10", "starting_structure": "a calculated one from the Alexandria database"}, "values": {"sites": {"Cs": {"Vzz_1e21_V_per_m2": -1.97, "asymmetry": 0.94, "isotope": "133Cs", "quadrupole_coupling_size_MHz": 0.163, "highest_NQR_line_MHz": 0.032}, "La": {"Vzz_1e21_V_per_m2": 2.42, "asymmetry": 0.61, "isotope": "139La", "quadrupole_coupling_size_MHz": 12.1, "highest_NQR_line_MHz": 2.48}, "In": {"Vzz_1e21_V_per_m2": 1.62, "asymmetry": 0.31, "isotope": "115In", "quadrupole_coupling_size_MHz": 30.3, "highest_NQR_line_MHz": 5.01}, "Br1": {"Vzz_1e21_V_per_m2": 7.35, "asymmetry": 0.47, "Vzz_axis": "at 15° to its shortest bond (to La)", "isotope": "79Br", "quadrupole_coupling_size_MHz": 54.9, "highest_NQR_line_MHz": 28.4}, "Br2": {"Vzz_1e21_V_per_m2": 7.49, "asymmetry": 0.3, "Vzz_axis": "towards a neighbouring La", "isotope": "79Br", "quadrupole_coupling_size_MHz": 55.9, "highest_NQR_line_MHz": 28.4}, "Br3": {"Vzz_1e21_V_per_m2": 6.97, "asymmetry": 0.26, "Vzz_axis": "at 22° to its shortest bond (to La)", "isotope": "79Br", "quadrupole_coupling_size_MHz": 52.1, "highest_NQR_line_MHz": 26.3}}}, "ground_state": {"method": "r²SCAN+rVV10", "program": "dft", "energy_above_hull_meV_per_atom": 47, "magnetic_order": "none"}, "notes_on_the_results": {"notes": ["By Löwdin's projections, Br1's p orbital along the axis of Vzz holds 1.73 electrons, and the two across it 1.83 each on average; Br2's p orbital along the axis of Vzz holds 1.73 electrons, and the two across it 1.84 each on average; Br3's p orbital along the axis of Vzz holds 1.74 electrons, and the two across it 1.83 each on average. These counts move charge from anions to cations, so they compare only between sites with like neighbours, and to about 0.03 electron. In our tests an imbalance of under 0.2 electron followed the gradient poorly.", "Where the asymmetry is near 1, Vzz's sign and axis say little."]}, "run_times": {"this_property": ["r²SCAN+rVV10 single point with electric field gradients (20 atoms, 60 k-points): 26 s on 16 vCPUs (Intel Xeon).", "r²SCAN+rVV10 single point (20 atoms, 60 k-points): 40 s on 16 vCPUs (Intel Xeon).", "Together these used 18 vCPU-minutes."]}}